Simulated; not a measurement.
{"property": "adsorption energy beyond DFT", "adsorbate": "MeNH2", "adsorbate_name": "methylamine", "adsorbate_formula": "CH5N", "surface": "amorphous SiO₂ with 4.1 OH per nm²", "series": ["Adsorption of ammonia and the methylamines on amorphous SiO₂ with 4.1 OH per nm², changing the number of methyl groups", "Adsorption of ammonia and the primary amines, RNH2, on amorphous SiO₂ with 4.1 OH per nm², changing the group R", "Adsorption of MeNH2 on hydroxylated amorphous oxides, changing the oxide", "Adsorption of MeNH2 on hydroxylated SiO₂, changing its form and face", "Adsorption of MeNH2 on the metals, nitrides and oxides that meet in selective deposition, changing the surface"], "definition": "The energy of the slab with one adsorbate, less those of the relaxed clean slab and the free adsorbate, so that a negative one means binding. It has no zero-point, thermal or spin–orbit term.", "slab": "The slab was cut from a glass that the learned potential PET-MAD-S 1.6 quenched from the melt, and that r²SCAN+rVV10 relaxed to zero stress. Its lower part is held, and the cut bonds there are capped with H or OH. That potential chose which silanols to condense, and annealed the top, and r²SCAN+rVV10 then chose among several forms. Its cell has 60 O, 29 Si and 12 H, and one adsorbate on one side, which is 0.69 per nm².", "structures": "A value beyond DFT is from single points on r²SCAN+rVV10's lattice and structures, and not at its own minimum. The structure with the adsorbate is the lowest found in which it stays whole, from poses that learned potentials proposed. No atom of it is within bonding distance of the surface. It donates 1 hydrogen bond and accepts 1 hydrogen bond.", "methods": {"RPA": "Exact exchange and the RPA's correlation on PBEsol's orbitals, with PAW, cutoffs of 570 eV for the orbitals and 200 eV for the response, and the DFT code's own corrections for that cutoff and for the mesh. It takes the whole slab, without spin, in a cell 22 Å high, with the Γ point, and the free adsorbate in a box. rSE adds renormalised single excitations.", "CCSD(T)-corrected": "The slab's value in RPA+rSE, plus CCSD(T)'s less RPA+rSE's on the slab's atoms that lie round the adsorbate, which are cut alike from the clean slab. With H on their 13 cut bonds they make a cluster of 2 separate pieces, H14O10Si7 and H2O. CCSD(T) is MP2, extrapolated from triple- and quadruple-zeta sets with half of the counterpoise correction, plus its difference from MP2 in the smaller set, with frozen cores, frozen natural orbitals and a tolerance of 1 meV. The sets are correlation-consistent, with diffuse functions on N and O. The cluster's RPA is extrapolated like its MP2, and its functionals take the larger set.", "the functionals": "Plane-wave PAW DFT, with a dipole correction and Gaussian smearing of 0.01 eV, extrapolated to none. r²SCAN+rVV10 relaxed the slabs at a cutoff of 570 eV with the Γ point. rev-vdW-DF2, RPBE-D3, HSE06-D3 and ωB97M-V are self-consistent single points on those structures, at 510 eV (570 for ωB97M-V). D3 is the dftd3 library's, with zero damping for RPBE and Becke–Johnson damping for HSE06. The free adsorbate is in a box, at Γ. The DFT code's cutoffs are the middle of a smooth edge, and its single points have its search for lower electronic states. The slab's runs have no spin, and that with the adsorbate was tested for a magnetic state."}, "known_errors": {"beyond DFT": "Against 14 measured energies of small molecules on hydroxylated silica, CCSD(T)-corrected erred by 0.43 eV (79%) on average, nearly all by binding too strongly, which missed our marks; r²SCAN+rVV10 erred by 0.51 eV (95%) in the same cases. All but one set a powder against the best site of one patch of glass, which is a hollow or a strained Si. In tests of convergence alone, a finer mesh or a higher response cutoff moved the RPA by 0.01 eV (1%) on average. A larger cluster moved the corrected value by 0.01 eV (1%). It also keeps the difference between RPA+rSE in plane waves and in Gaussians, which was 0.02 eV (2%) on average and 0.09 eV at most.", "the functionals": "Against 14 measured energies of small molecules on hydroxylated silica, r²SCAN+rVV10 failed our check. It missed them by 0.51 eV on average (95% of their mean), mostly binding too strongly, and changes between like cases by 0.30 eV (326%). The other methods' errors in the energies were 83% in rev-vdW-DF2, 78% in RPBE-D3, 101% in HSE06-D3 and 93% in ωB97M-V. All but one of those cases set a powder against the best site of a small patch of glass, which has deep hollows and strained Si. They leave out additions across a Si–O bond, by a rule made after the first results. On quartz, the one crystal, r²SCAN+rVV10's error was 5%. In 76 adsorptions of molecules on silicon and, less often, its oxide and nitride, mostly weak ones, the mean differences from our values corrected to CCSD(T) were 8% (0.05 eV) for r²SCAN+rVV10, 10% for rev-vdW-DF2, 12% for ωB97M-V, 15% for RPBE-D3 and 17% for HSE06-D3. In 70 random cases, two searches that were at least as thorough as this one differed by over 0.05 eV in five (by up to 1.2 eV, or about 50%), and in a sixth only one of them found a minimum with the molecule whole. So a lower structure is missed in a few per cent or more. In 25 cases, 1.3 to 2 times the area moved the energy by 0.02 eV on average (1%), and 0.19 at most. In 27 cases on nine crystalline faces, a slab half as thick again moved it by 0.01 eV on average (1%) and 0.08 at most, but on rutile TiO₂(110) the thickness moved it by up to 0.3 eV (12%). "}, "notes": ["This is one patch of 1.5 nm² of one glass, whose sites differ from each other and from other patches'. It has strained small rings, and hollows about 5 Å deep.", "The energies here count from a higher, metastable form."], "adsorption_energy_eV": {"CCSD(T)-corrected": -0.89, "RPA+rSE": -0.95, "RPA": -0.81, "r²SCAN+rVV10": -1.0, "rev-vdW-DF2": -1.01, "RPBE-D3": -0.98, "HSE06-D3": -1.01, "ωB97M-V": -0.89}, "agreement": "All the methods agree on the sign.", "by_how_much_each_binds_more_than_that_CCSD(T)_value_percent": {"RPA+rSE": 7, "RPA": -9, "r²SCAN+rVV10": 12, "rev-vdW-DF2": 13, "RPBE-D3": 10, "HSE06-D3": 13, "ωB97M-V": 0}, "parts_of_RPA+rSE_eV": {"without_correlation": 0.03, "RPA_correlation": -0.84, "single_excitations": -0.14}, "the_cluster": {"adsorption_energy_on_it_alone_eV": {"r²SCAN+rVV10": -0.87, "ωB97M-V": -0.74, "Hartree–Fock": -0.09, "MP2": -0.77, "RPA": -0.65, "RPA+rSE": -0.8, "CCSD(T)": -0.73}, "the_slab's_CCSD(T)_value_with_r²SCAN+rVV10_in_place_of_RPA+rSE_eV": -0.87, "whole_counterpoise_correction_of_extrapolated_MP2_eV": 0.013, "largest_T1_diagnostic": 0.012, "structure": {"about": "In Å, with z along the outward normal. The cluster's last 13 H are its caps.", "adsorbate": ["C 0.00 0.00 0.00", "N -1.03 -0.23 -1.03", "H 0.78 -0.76 0.00", "H 0.46 0.97 -0.17", "H -0.48 0.02 0.98", "H -1.47 -1.14 -0.91", "H -0.60 -0.24 -1.95"], "cluster": ["O -2.23 -0.45 -5.12", "Si -0.61 -0.41 -5.01", "Si -3.50 -1.36 -4.75", "Si 0.10 -3.45 -4.53", "O 0.04 -1.81 -4.44", "O -0.23 0.84 -4.01", "Si -0.74 2.40 -3.93", "O -3.21 -1.90 -3.26", "O -2.25 2.44 -3.35", "Si -3.66 -3.05 -2.22", "Si -0.74 4.72 -2.30", "O -5.20 -2.79 -1.87", "Si -2.77 2.86 -1.83", "O -1.77 4.04 -1.26", "O 0.06 3.44 -2.96", "O -2.69 -2.82 -0.92", "H -2.79 -3.41 -0.17", "O -5.51 1.34 -1.07", "H -4.56 1.21 -0.83", "O -2.82 1.57 -0.89", "H -2.07 0.80 -0.96", "H -0.14 -0.15 -6.39", "H -3.59 -2.52 -5.68", "H -4.78 -0.62 -4.87", "H 0.55 -3.91 -5.87", "H -1.29 -3.94 -4.32", "H 0.95 -4.09 -3.49", "H -0.51 2.99 -5.27", "H -3.43 -4.41 -2.74", "H -1.57 5.52 -3.24", "H 0.28 5.68 -1.83", "H -6.00 -2.26 -1.82", "H -4.14 3.43 -1.94", "H -5.62 2.14 -1.59"]}}, "run_times": ["r²SCAN+rVV10 and ωB97M-V on capped clusters or the free adsorbate, in a quadruple-zeta basis, in the DFT code (41 atoms): 11 s on one H100.", "r²SCAN+rVV10 and ωB97M-V on capped clusters or the free adsorbate, in a quadruple-zeta basis, in the DFT code (7 atoms): 6 s on 16 vCPUs (AMD EPYC).", "MP2 on capped clusters or the adsorbate, in triple- and quadruple-zeta bases, in the DFT code (41 atoms): 98 s on one H100.", "MP2 on capped clusters or the adsorbate, in triple- and quadruple-zeta bases, in the DFT code (7 atoms): 5 s on 16 vCPUs (AMD EPYC).", "the RPA on PBEsol's orbitals, for capped clusters or the adsorbate, in triple- and quadruple-zeta bases, in the DFT code (41 atoms): 157 s on one H100.", "the RPA on PBEsol's orbitals, for capped clusters or the adsorbate, in triple- and quadruple-zeta bases, in the DFT code (7 atoms): 7 s on 16 vCPUs (AMD EPYC).", "CCSD(T) on capped clusters or the free adsorbate, in a triple-zeta basis, in the DFT code (41 atoms): 34 s on one H100.", "CCSD(T) on capped clusters or the free adsorbate, in a triple-zeta basis, in the DFT code (7 atoms): 5 s on 16 vCPUs (Intel Xeon).", "the RPA on PBEsol's orbitals, in the DFT code (108 atoms): 73 s on one H100.", "the RPA on PBEsol's orbitals, in the DFT code (101 atoms): 61 s on one H200.", "the RPA on PBEsol's orbitals, for the free adsorbate, in the DFT code (7 atoms): 20 s on one H200."]}